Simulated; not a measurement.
{"formula": "Sr2SnS3F2", "space_group": "Pnma", "property": "band gap", "method": {"name": "HSE06, without phonons or spin–orbit coupling, but for the values that name the coupling", "program": "dft", "known_error": "In our tests on 150 semiconductors to which it gave 1 to 4 eV, HSE06 missed the measured gap by 0.3 eV on average, and was up to about 1 eV too narrow in ionic ones."}, "notes": ["The change that spin–orbit coupling makes to the gap is from HSE06 made self-consistent with it."], "values": {"band_gap_eV": 3.21, "gap_type": "direct", "valence_top_at": "Γ", "conduction_bottom_at": "Γ", "least_direct_gap_eV": 3.21, "band_gap_with_spin_orbit_eV": 3.18, "least_direct_gap_with_spin_orbit_eV": 3.18}, "measured": ["Measured on Sr2SnS3F2 (orthorhombic): band gap 3.06 eV."], "structure": {"cell": {"a": 5.967, "b": 18.898, "c": 5.975}, "sites": [["Sr", "8d", 0.2469, 0.073, -0.0024], ["Sn", "4c", 0.343, 0.25, 0.5727], ["S", "4c", 0.2511, 0.25, -0.0238], ["S", "8d", 0.2571, 0.6326, -0.0137], ["F", "8d", 0.0008, 0.4997, 0.2525]], "relaxed_in": "r²SCAN", "starting_structure": "a measured one from the Crystallography Open Database"}, "ground_state": {"method": "r²SCAN", "program": "dft", "energy_above_hull_meV_per_atom": 0, "band_gap_eV": 2.53, "band_gap_with_spin_orbit_eV": 2.52, "magnetic_order": "none"}, "run_times": {"this_property": ["HSE06 single point (32 atoms, 18 k-points): 26 s on 32 vCPUs (AMD EPYC).", "HSE06 single point (32 atoms, 9 k-points): 21 s on 16 vCPUs (AMD EPYC).", "HSE06+SOC single point (32 atoms, 9 k-points): 73 s on 32 vCPUs (AMD EPYC).", "Together these used 58 vCPU-minutes."]}}